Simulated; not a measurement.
{"formula": "CaLaMg4Ir2", "space_group": "Amm2", "property": "electric field gradients and quadrupole couplings", "method": {"name": "r²SCAN", "program": "dft", "known_error": "These runs use's own PAW data, which differ from the ground state's."}, "notes": ["The gradients are for atoms at rest. Vzz is the tensor's principal value of largest size. A coupling is the size of eQVzz/h, for the isotope's tabulated quadrupole moment Q (Stone, IAEA, INDC(NDS)-0833, 2021). A site's number counts its element's sites in the structure's order.", "Spin–orbit coupling is left out, which can move the gradients at and beside Ir. In our tests it moved some heavy elements' by next to nothing, and Bi's in Bi₂Se₃ by over half."], "caution": "Some of these results are doubtful; see the notes after them.", "structure": {"cell": {"a": 8.236, "b": 4.264, "c": 10.278}, "sites": [["Ca", "2a", 0, 0, 0], ["La", "2b", 0.5, 0, 0.1112], ["Mg", "4c", 0.1832, 0, 0.7182], ["Mg", "4c", 0.3042, 0, 0.3919], ["Ir", "2a", 0, 0, 0.2878], ["Ir", "2b", 0.5, 0, 0.8201]], "relaxed_in": "r²SCAN", "starting_structure": "a calculated one from the Open Quantum Materials Database"}, "values": {"sites": {"Ca": {"Vzz_1e21_V_per_m2": 3.58, "asymmetry": 0.91, "isotope": "43Ca", "quadrupole_coupling_size_MHz": 3.53, "highest_NQR_line_MHz": 0.689}, "La": {"Vzz_1e21_V_per_m2": 8.93, "asymmetry": 0.36, "isotope": "139La", "quadrupole_coupling_size_MHz": 44.5, "highest_NQR_line_MHz": 9.4}, "Mg1": {"Vzz_1e21_V_per_m2": 1.78, "asymmetry": 0.38, "isotope": "25Mg", "quadrupole_coupling_size_MHz": 8.55, "highest_NQR_line_MHz": 2.5}, "Mg2": {"Vzz_1e21_V_per_m2": 1.6, "asymmetry": 0.91, "isotope": "25Mg", "quadrupole_coupling_size_MHz": 7.68, "highest_NQR_line_MHz": 2.06}, "Ir1": {"Vzz_1e21_V_per_m2": 9.89, "asymmetry": 0.98, "isotope": "191Ir", "quadrupole_coupling_size_MHz": 195, "highest_NQR_line_MHz": 112}, "Ir2": {"Vzz_1e21_V_per_m2": 23.1, "asymmetry": 0.46, "Vzz_axis": "along c (towards a neighbouring La)", "isotope": "191Ir", "quadrupole_coupling_size_MHz": 456, "highest_NQR_line_MHz": 236}}}, "ground_state": {"method": "r²SCAN", "program": "dft", "energy_above_hull_meV_per_atom": 21, "magnetic_order": "none"}, "notes_on_the_results": {"notes": ["By Löwdin's projections in the DFT code, Ir1's d orbitals hold 8.71 electrons, and dxy + dx²−y² − (dxz + dyz)/2 − dz² is +0.03, with z along the axis of Vzz; Ir2's d orbitals hold 8.51 electrons, and dxy + dx²−y² − (dxz + dyz)/2 − dz² is +0.12, with z along the axis of Vzz. These counts move charge from anions to cations, so they compare only between sites with like neighbours, and to about 0.03 electron. A positive imbalance makes Vzz more positive, but uneven p orbitals, which aren't counted, often outweigh it.", "The gradient at Ir1 and Ir2 is less sure than the known error says.", "At Ca, La, Mg1 and Mg2, a coarser mesh of k-points may change the gradient by up to a quarter, or by 0.04 × 10²¹ V/m² where it is small.", "Where the asymmetry is near 1, Vzz's sign and axis say little."]}, "run_times": {"this_property": ["r²SCAN single point with electric field gradients (8 atoms, 2,240 k-points): 2.9 min on 4 vCPUs (Intel Xeon).", "r²SCAN single point with electric field gradients on a coarser k-mesh as a check (8 atoms, 1,024 k-points): 84 s on 4 vCPUs (Intel Xeon).", "r²SCAN single point (8 atoms, 480 k-points): 50 s on 4 vCPUs (AMD EPYC).", "Together these used 21 vCPU-minutes."]}}